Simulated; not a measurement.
{"formula": "Ca3ZrPd4", "space_group": "P4/mmm", "property": "optical response and colour of a metal", "method": {"name": "r²SCAN", "program": "dft", "known_error": "In our tests on 21 metals, its reflectance near 633 nm missed the measured one by 4 percentage points in the median, but by 19 to 28 in copper, TiN and AuAl₂, and in an earlier test by 38 in VN."}, "notes": ["The spectrum is that of independent particles, without local fields or spin–orbit coupling. The free electrons' damping isn't calculated, but taken as 0.1 eV. The transitions between bands are smeared by 0.1 eV, and their lifetimes, which would smooth peaks and dips, are left out.", "A reflectance is a flat surface's at normal incidence, and the colour is that of its mirror reflection in daylight. They and ε are means over polarisations. The film is free-standing and has that mean ε, and the sunlight is AM1.5G. The sphere is far smaller than the wavelength, and a value for a range is a mean over photon energy.", "The lowest plasmon is taken as the first energy at which ε₁ rises through zero with an ε₂ under 2, or under 5 if that zero is sharp. The strongest peak of energy loss can lie far higher. Over 8 eV ε₁ often grazes zero, so the plasmon can be many eV wide, and another zero could have counted. Its energy hasn't been tested against measurement."], "values": {"unscreened_plasma_energy_of_free_electrons_eV": 3.97, "least_unscreened_plasma_energy_over_polarisations_eV": 2.66, "polarisation_of_plasmon_and_onset": "across c", "lowest_plasmon_eV": 10.57, "interband_onset_eV": null, "reflectance_percent": {"450 nm": 46, "550 nm": 58, "633 nm": 68, "650 nm": 69}, "permittivity_at_633_nm": {"ε1": -9.3, "ε2": 10}, "interband_ε2": {"0.5 eV": 39, "0.75 eV": 66, "1 eV": 55, "1.25 eV": 32, "1.5 eV": 17, "2 eV": 9.5, "3 eV": 5.0, "5 eV": 6.7}, "plasmonic_quality_−ε1/ε2_at_633_nm": 0.92, "colour_CIELAB": {"L*": 81, "a*": 3, "b*": 13, "C*": 14}, "sunlight_absorbed_by_an_opaque_piece_percent": 35, "daylight_through_a_10_nm_film_percent": 44, "width_of_hyperbolic_range_eV": 0.0, "absorption_of_a_small_sphere_in_water_um2_per_um3": {"400 to 700 nm": 35, "700 to 1350 nm": 4.3}, "mean_interband_ε2_from_800_to_2500_nm": 44}, "structure": {"cell": {"a": 3.426, "c": 14.313}, "sites": [["Ca", "1a", 0, 0, 0], ["Ca", "2g", 0, 0, 0.2514], ["Zr", "1b", 0, 0, 0.5], ["Pd", "2h", 0.5, 0.5, 0.126], ["Pd", "2h", 0.5, 0.5, 0.3992]], "relaxed_in": "r²SCAN", "starting_structure": "a calculated one from the Alexandria database"}, "ground_state": {"method": "r²SCAN", "program": "dft", "energy_above_hull_meV_per_atom": 12, "magnetic_order": "none"}, "notes_on_the_results": {"notes": ["The free electrons' plasma energy is 3.97 eV (4.5 across c and 2.7 along c). The plasmon is given for light polarised across c, where the crystal conducts best. That polarisation's ε₁ first rises through zero at 0.68 eV, but with an ε₂ of 62 that is too damped to count as a plasmon. The lowest zero that is sharp, or has little loss, is the plasmon at 10.57 eV.", "Up to 8 eV, the mean ε₂ of the transitions between bands has local peaks of 80 at 0.8 eV and 7.5 at 4.6 eV. For light polarised across c, the ε₂ of the transitions between bands is already over 1 at 0.3 eV, the lowest energy that is looked at, so no onset is given. A clear window, in which it stays under 1 just above the plasmon, is looked for only where the plasmon lies under 5 eV.", "At 633 nm, depending on the polarisation, it reflects 70% across c and 64% along c, a contrast of 6 points.", "Between 0.5 and 5 eV, a small sphere of it in water absorbs with its most prominent peak at 2.92 eV, where its cross-section for each volume is 53 μm² per μm³ and ε is −1.1 + 4.5i for the polarisation that absorbs most. The sphere's plasmon needs ε₁ near −3.5 and a small ε₂.", "From 5.00 eV to 5.48 eV, ε₁ is negative for one polarisation and positive for another, and that is the widest of several such stretches. But to count as hyperbolic it has to be larger in size than ε₂ in both, and no such range is 0.05 eV wide. Within that stretch it comes nearest at 5.39 eV, where ε is 0.65 + 7.3i across c and −0.53 + 6.2i along c."]}, "run_times": {"this_property": ["r²SCAN single point with independent-particle optics (8 atoms, 324 k-points, 162-point k-mesh for the optics, 148 bands, k·p interpolation between the k-points): 81 s on 4 vCPUs (AMD EPYC)."]}}